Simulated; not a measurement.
{"formula": "MgTi2O5", "space_group": "Cmcm", "property": "the bulk modulus, at the volume where the RPA's energy is least", "method": {"name": "the RPA on the bulk modulus, starting from the crystal as relaxed in r²SCAN", "program": "VASP 6.6.1; our DFT code", "by_quantity": ["bulk modulus: RPA"], "in_general": "Exact exchange plus correlation in the random-phase approximation (RPA), on r²SCAN's orbitals, at five volumes, without vibrations. The ground state's own method gives the curve's shape. Against measurements listed by Goldzak et al. (2022) and Levämäki et al. (2014), it missed on average by 2% for seven simple insulators, 4% for ten nonmagnetic transition metals and 7% for five soft metals. r²SCAN missed by 3, 8 and 6%. VASP gives the exchange and correlation energies, or our DFT code for a soft metal, and in a check the other repeats them. Our own scripts choose the cells, combine and extrapolate the runs, and fit the curve.", "caveats": ["The error is judged from the energies' scatter and their changes with the settings, and from the error of the volume, on which a modulus depends steeply. It leaves out the RPA's own error.", "Real samples have Mg and Ti partly exchanged. This is the fully ordered structure."]}, "notes": ["VASP calculated the energy by the RPA, with exact exchange, on r²SCAN's orbitals, at 9.29, 10.27, 11.35, 12.54 and 13.86 Å³ per atom. The cell's shape changes as it does under a slight pressure in r²SCAN. At each volume, r²SCAN relaxed the atoms.", "The error is judged from the energies' scatter and their changes with the settings, and from the error of the volume, on which a modulus depends steeply. It leaves out the RPA's own error. The calculations went as far as 32 k-points."], "structure": {"cell": {"a": 3.728, "b": 9.724, "c": 10.015}, "sites": [["Mg", "4c", 0, 0.196, 0.25], ["Ti", "8f", 0, 0.1328, 0.5672], ["O", "4c", 0, 0.7833, 0.25], ["O", "8f", 0, 0.0465, 0.113], ["O", "8f", 0, 0.3137, 0.0623]], "relaxed_in": "r²SCAN", "starting_structure": "a calculated one from the Materials Project"}, "values": {"bulk_modulus_by_the_RPA_in_GPa": 183}, "notes_on_the_results": {"notes": ["Bulk modulus by the RPA: 183 ± 9 GPa, at zero pressure and without vibrations. That is at 11.33 Å³ per atom, where its energy is least.", "From the same cells r²SCAN gives 178 GPa, at its own 11.35 Å³ per atom. The two methods' own moduli differ by no more than the error, so this doesn't settle which is the larger.", "At those volumes the RPA's energy lies 288, 70, 0, 51 and 203 meV per atom above the lowest of them, and r²SCAN's figures are 282, 66, 0, 58 and 207.", "r²SCAN's curve is scaled and tilted to fit the RPA's energies, which scatter about it by 6.1 meV per atom. The symmetry is kept, so nothing here tests whether the crystal is stable."], "on_the_method": {"uncertainty_of_the_calculation": {"bulk modulus": "9 GPa"}}}, "run_times": {"this_calculation": ["Our DFT code, r²SCAN relaxation in a fixed cell, 8 runs (16 atoms, 240 k-points): from 16 s (5 steps) to 90 s (7 steps) on 16 vCPUs, summing to 5.5 min."]}}